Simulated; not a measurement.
{"formula": "SrCaO2", "space_group": "I4_1/amd", "property": "point defect", "of": {"defect": "Ca vacancy"}, "method": {"name": "r²SCAN supercell at one k-point, searched from several starting structures in PBEsol, corrected for its size, and set against HSE06's band edges", "program": "VASP 6.6.1, with our DFT code for the band edges and the permittivity, and pydefect 0.10.1 for the correction", "known_error": "This sort of defect wasn't checked systematically, but donors' levels deeper than 0.1 eV were 0.4 eV from measured ones on average, and anion vacancies' 0.6 eV, and localised holes were up to 0.8 eV too deep; formation energies were 0.5 eV off for Schottky and Frenkel pairs, nearly all in halides, and a like calculation of neutral oxygen vacancies was 0.8 eV off."}, "notes": ["Charges from +4 to −2 were calculated, in a supercell of 64 atoms whose images lie 10.0 Å apart. There, at one mean-value k-point, away from Γ, VASP relaxed 39 defect structures with PBEsol, and then, with r²SCAN, the best at each charge that the defect held. A relaxation stops, often at its first step in the second functional, once it is predicted to gain under 4 meV more in the first or 8 meV in the second, and that gain is counted. One that runs out of steps may have up to 50 meV left. The size correction (after Kumagai and Oba) uses a static permittivity of 16 to 22 by axis.", "At a charge of 0 or above, the vacancy's holes can bond the anions around it in many ways. So further starting structures brought those anions together, or moved one towards the empty site. The most promising new structures, if any, were also relaxed in r²SCAN, and count where it finds them clearly lower. A still lower one isn't ruled out.", "The remaining notes are on the crystal's structure and ground state.", "The gap in r²SCAN is typically 20 to 30% too narrow, by our tests."], "caution": "Some of these results are doubtful; see the notes after them.", "values": {"host_band_gap_eV": 5.02, "stable_charges": null, "transition_levels": [{"charges": "0/-1", "above_valence_band_eV": null, "below_conduction_band_eV": null}, {"charges": "-1/-2", "above_valence_band_eV": 1.31, "below_conduction_band_eV": 3.7, "kind": "hole localised at the defect"}], "formation_energy_with_fermi_level_at_valence_band_top_eV": {"+2": 3.2, "0": null, "-1": 3.9, "-2": 5.22}, "formation_energy_with_fermi_level_in_mid_gap_eV": 0.2, "growth_for_these_energies": {"favours_the_defect": "most", "chemical_potentials_from_elements_at_0_K_eV": {"Ca": -5.34}, "in_equilibrium_with": ["the phases into which the crystal would decompose, in its place", "O₂ gas at 1000 K and 1 bar", "solid CaO from the Materials Project"]}, "opposite_growth": {"chemical_potentials_from_elements_at_0_K_eV": {"Ca": -0.49}, "in_equilibrium_with": ["the phases into which the crystal would decompose, in its place", "elemental Sr", "solid CaO from the Materials Project", "solid SrO from the Materials Project"], "adds_to_formation_energy_eV": 4.85}, "unpaired_electrons": {"-1": 1, "-2": 0}, "capture_of_a_carrier": {"charge_before": -1, "captures": "electron", "zero_phonon_line_eV": 3.7, "relaxation_energy_eV": 0.91, "mean_phonon_energy_meV": 43, "huang_rhys_factor": 21.2, "classical_barrier_to_nonradiative_capture_eV": 2.13, "emission_peak_if_radiative_eV": 2.79, "emission_width_at_300_K_eV": 0.57}}, "structure": {"origin_choice": 2, "cell": {"a": 5, "c": 9.926}, "sites": [["Sr", "4a", 0, 0.75, 0.125], ["Ca", "4b", 0, 0.25, 0.375], ["O", "8e", 0, 0.25, 0.1351]], "relaxed_in": "r²SCAN", "starting_structure": "a calculated one from the Alexandria database"}, "ground_state": {"method": "r²SCAN", "program": "our DFT code", "energy_above_hull_meV_per_atom": 35, "magnetic_order": "none"}, "notes_on_the_results": {"notes": ["Aligned by the mean electrostatic potential, HSE06's valence-band top lies 0.73 eV below r²SCAN's, and its conduction-band bottom 0.35 eV above r²SCAN's, whose gap is 3.94 eV with the supercell's settings. Unless it is said below, a deep level stays put while those edges move, so its depth changes by that edge's shift.", "At the level (−1/−2) the hole is localised on a single O (one with 2 Ca and 3 Sr neighbours). Its energy is taken from the orbital that it empties, in the distorted cell with that orbital filled, since r²SCAN would spread it out, and moves with the valence-band top from r²SCAN to HSE06.", "At a charge of −2, its 6 nearest O (at first 2.38 to 2.50 Å away) move about 0.25 Å outwards. At a charge of +2, one O atom nearby moves 2.0 Å towards the site, and then has 2 O at 1.50 Å. At a charge of −1 the defect has the localised hole. 81% of its orbital is on one O. The O's 3 bonds to Sr, of 2.40 to 2.44 Å, lengthen by between 0.07 and 0.11 Å, and its 2 bonds to Ca, of 2.45 Å, lengthen by 0.14 Å.", "At a charge of 0 it or the atoms near it can rearrange, but the best such structure that was found misses being stable by 0.53 eV where it comes nearest: one O atom nearby moves 2.1 Å, and then has 1 O at 1.51 Å.", "These energies put the crystal 35 meV per atom above its competing phases of other formulas, so it is taken as level with them, which narrows the chemical potentials' range or fixes them.", "At a charge of −1 the defect can capture an electron from the conduction-band bottom, which frees 3.70 eV. The atoms then move, by 2.1 amu^½ Å in mass-weighted distance, and give 0.91 eV to phonons, so the emission peaks at 2.79 eV. Of that relaxation, 0.42 eV is the correction for the cell's size, mostly for the ions' polarisation beyond it. The motion and its forces are only those within the cell. By the forces that set off that motion, the phonons' mean energy is 43 meV, and so the Huang–Rhys factor is 21. That makes the band 0.47 eV wide at half its height in the cold, and 0.57 eV at 300 K. The two states' parabolas cross 2.1 eV up, which is the classical barrier to capture without light. Any error in HSE06's gap passes into these energies. Stiff modes rule the phonons' mean energy, so the Huang–Rhys factor is a lower bound. In our tests in GaN, this method's emission peaks were 0.15 to 0.9 eV too low.", "These further numbers aren't settled. A state at a charge of +1 isn't counted, since this method can't put a further, loosely held hole on the same footing as the trapped first one. If it is counted, then by r²SCAN's own states, at +3, +2, +1, 0, −1 and −2, without the trapped one, (+2/+1) lies 0.04 eV inside the valence band, the metastable (0/−1) lies 0.66 eV above the valence-band top and (+1/−2) lies 0.69 eV above the valence-band top. A carrier in a wide orbital is counted from its band edge there, and moves with it from r²SCAN to HSE06. The energy of so spread a hole depends on the cell. At its one k-point, the perfect crystal's highest filled level lies 0.17 eV below the valence-band top.", "By this method a hole also traps itself in the perfect crystal, by 0.45 eV, so no more than the rest of its depth binds it to the defect. Whether a charge more positive than 0 is stable isn't known, since that turns on an energy that this method can't give.", "These numbers aren't settled, and are only for information. The charges that came out stable are +2, −1 and −2. With the Fermi level at the valence-band top, the formation energy came out at 3.83 eV or less at a charge of 0. A bound isn't a run's energy, but that of the next charge with a weakly bound carrier added. Counted from the valence-band top, the runs put the level (+2/−1) at 0.23 eV.", "O₂ is taken as no richer than at 1000 K and 1 bar, and all else is at 0 K. With the Fermi level less than 2.41 eV below the conduction-band bottom its energy is below zero, so it would form until it had pushed the Fermi level back.", "Only the nearest neighbours are listed, so longer bonds may be left out. HSE06 often makes so wide a gap too narrow, by a few tenths of an eV or, in the widest, by over 2 eV, so levels may lie further from one edge or both than is given, and one just inside the true gap may be missed. The edges' error also passes into the formation energies of charged states, and of those with a shallow or localised carrier.", "The remaining notes are on the crystal's structure and ground state.", "Another structure of this formula, one from Alexandria in space group R-3m, lies 6 meV per atom below the crystal."]}, "run_times": {"this_property": ["Our DFT code, r²SCAN single point (8 atoms, 75 k-points): 4 s on 4 vCPUs (AMD EPYC).", "Our DFT code, HSE06 single point with band energies (8 atoms, 75 k-points, bands at 1 k-point): 17 s on 16 vCPUs (AMD EPYC).", "Our DFT code, r²SCAN single point with band energies (8 atoms, 147 k-points, bands at 4 k-points): 5 s on 4 vCPUs (AMD EPYC).", "Our DFT code, r²SCAN DFPT Γ-point phonons, permittivity and Born charges with their ground state (8 atoms, 75 k-points, further k-points of its own for the field's response): 26 s on 4 vCPUs (AMD EPYC).", "pydefect, finite-size charge corrections, 45 runs: 2 to 5 s each on 4 vCPUs, summing to 2.0 min.", "Its runs, timed or not, include those on the perfect crystal, and any on an element, but not those behind its hull of competing phases."]}}